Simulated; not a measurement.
{"formula": "Gd2Au5Al10Si2", "space_group": "I4/mmm", "property": "surface energy and work function", "of": {"face": "(0 0 1)", "terminations": ["half a plane of Gd, with Si at 1.02 Å beneath it as cut", "half a plane of Gd, with Au at 1.37 Å beneath it as cut"]}, "method": {"name": "r²SCAN on a slab", "program": "dft", "known_error": "In our r²SCAN tests on four faces of Fe and Ni, work functions were 0.25 to 1.0 eV too low, and Fe's mean surface energy matched measurement; other magnets' are untested."}, "notes": ["The slab was started in the crystal's magnetic order, and no other was tried at the face.", "The surface stress is rough: in our test on one face of a metal, it went from 0.8 to 1.9 N/m with the mesh and the thickness.", "The moments are sizes, for each element's outermost atoms, however deep those lie. Each is within a sphere whose radius is about 0.4 of its atom's shortest bond, so a change in that bond at the face changes the value by that alone.", "The cut leaves half of one plane on each side, and a face that ends in a whole plane can have very different values.", "The cut breaks 22.1 Gd–Al (3.28 to 3.51 Å), 11.1 Gd–Au (3.30 Å), 11.1 Gd–Si (3.18 Å) and 5.5 Au–Si (2.40 Å) bonds per nm², for the two new faces together.", "The slab's two sides differ, so its energy and stress are their means, and any pair of numbers is in the order of the terminations.", "The slab is bare and stoichiometric. A learned potential (PET-OMat, with Tb for Gd) chose its cut and starting positions, from which r²SCAN relaxed it, with its middle held. A reconstruction may have been missed, and no other thickness was tried.", "The values leave out spin–orbit coupling.", "The remaining notes are on the crystal's structure and ground state.", "r²SCAN can choose the wrong magnetic order in a metal."], "caution": "The crystal's structure or ground state is in some doubt; see the notes after the results.", "values": {"mean_surface_energy_J_per_m2": 1.39, "work_function_eV": [3.2, 2.77], "mean_tensile_surface_stress_averaged_over_directions_N_per_m": 0.8, "outer_atoms_move_out_from_slab_middle_A": [{"Gd": -0.39}, {"Gd": -0.55}], "moment_within_spheres_of_topmost_atoms_μB": [{"Gd": 7.13}, {"Gd": 7.19}], "their_moment_within_spheres_in_the_crystal_μB": [{"Gd": 7.14}, {"Gd": 7.14}]}, "structure": {"cell": {"a": 4.251, "c": 38.877}, "sites": [["Gd", "4e", 0, 0, 0.1104], ["Au", "2a", 0, 0, 0], ["Au", "4e", 0, 0, 0.2116], ["Au", "4e", 0, 0, 0.4249], ["Al", "4d", 0, 0.5, 0.25], ["Al", "8g", 0, 0.5, 0.0384], ["Al", "8g", 0, 0.5, 0.1746], ["Si", "4e", 0, 0, 0.3633]], "relaxed_in": "r²SCAN", "starting_structure": "a calculated one from the Open Quantum Materials Database", "slab": {"atoms": 76, "thickness_A": 38.9, "surface_cell": {"a": 6.01, "b": 6.01, "gamma": 90.0}}}, "ground_state": {"method": "r²SCAN", "program": "dft", "energy_above_hull_meV_per_atom": 17, "magnetic_order": "antiferromagnetic", "kind_of_order_is_decided_in_this_method": false}, "notes_on_the_results": {"notes": ["Another cut of this face gives 1.48 J/m², as the mean of its two sides.", "The remaining notes are on the crystal's structure and ground state.", "The magnetic order is undecided, since the lowest states are too close to rank with confidence."]}, "run_times": {"this_property": ["The learned potential PET-OMat, first guess at the structure, which DFT may not use (38 atoms): 8 s on 4 vCPUs (AMD EPYC).", "The learned potential PET-OMat, screening and relaxations of candidate slabs, 5 runs: from 9 s (at most 96 atoms) to 6.8 min (at most 157 atoms, 10 faces) on 16 vCPUs (AMD EPYC), summing to 14 min.", "r²SCAN relaxation in a fixed cell, 4 runs (spin-polarised, cell with vacuum): from 71 s (38 atoms, 81 k-points, 5 steps) to 5.0 min (114 atoms, 9 k-points, 6 steps) on 16 vCPUs (AMD EPYC), summing to 13 min.", "r²SCAN single point, 8 runs (spin-polarised): from 64 s (38 atoms, 338 k-points) to 11 min (114 atoms, 26 k-points, cell with vacuum) on 16 vCPUs (AMD EPYC), summing to 31 min.", "Together these used 16 vCPU-hours.", "These runs were for 4 cuts of its faces together."]}}